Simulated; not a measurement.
{"formula": "Ca4YSe5", "space_group": "I4/mmm", "property": "orbital make-up of the electronic states", "method": {"name": "r²SCAN+rVV10, with Löwdin's projections of the states", "program": "our DFT code", "known_error": "In our tests on 61 crystals, our DFT code and VASP agreed within 0.05 eV on a centre and 1 point on a share nine times in ten, but another choice of orbitals often changes a share by 10 to 60% of itself, and typically moves a centre by 0.1 eV, or by 0.3 for an early metal's d and 0.7 for a metal's p."}, "notes": ["Our DFT code projects the states on free atoms' orbitals, made orthogonal by Löwdin's method, and our own script averages over energy, so counts and shares are approximate.", "A shell's centre is the mean energy of the middle 80% of its filled states, over all its element's atoms, and its marks are the means around their 10% and 90% points. Its count includes its share of the bonds, so a formally empty shell has one too.", "Energies are from the Fermi level, and states are counted down to −17 eV. A shell may have gaps between its marks, so its centre is a mean and needn't be a level. Weight in a distant band can pull a mark far out, and the centre too.", "Densities of states are of both spins, and are converged to about 5%, except beside narrow peaks and in dips. Those at the Fermi level are averaged over about 0.1 eV, so beside a steep edge they take in its tail.", "The rest of the states lies in shells that aren't named, such as most elements' outer s, or in no orbital, as between the atoms. Most metals' empty p shells aren't projected on, so their neighbours' counts and shares take in part of that weight.", "The empty d shell of Ca is projected on for the shares, and not for the counts.", "The d shells of Ca and Y are wide enough to take in part of the neighbours' states, so their weight in the filled states and at the Fermi level can be too high.", "These states are calculated without spin–orbit coupling, which would split Se 4p."], "structure": {"cell": {"a": 4.138, "c": 29.374}, "sites": [["Ca", "4e", 0, 0, 0.1998], ["Ca", "4e", 0, 0, 0.4003], ["Y", "2a", 0, 0, 0], ["Se", "2b", 0, 0, 0.5], ["Se", "4e", 0, 0, 0.0984], ["Se", "4e", 0, 0, 0.3004]], "relaxed_in": "r²SCAN+rVV10", "starting_structure": "a calculated one from the Alexandria database"}, "values": {"filled_shells": {"Y 4d": {"electrons_per_atom": 2.1, "centre_eV": null, "lower_mark_eV": null, "upper_mark_eV": -0.2}, "Se 4p": {"electrons_per_atom": 5.2, "centre_eV": -4.37, "lower_mark_eV": -5.6, "upper_mark_eV": -3.5}}, "states_at_the_fermi_level_per_eV_per_atom": 0.16, "mean_states_per_eV_per_atom_in_ranges_from_the_fermi_level": {"−1.5 to 0 eV": 0.067, "−0.3 to 0 eV": 0.15, "0 to 0.3 eV": 0.19, "0 to 1.5 eV": 0.38}, "shares_at_the_fermi_level_percent": {"Y 4d": 54, "Ca 3d": 32, "Se 4p": 8, "the rest": 6}, "states_at_the_fermi_level_per_eV_per_atom_of_its_element": {"Ca 3d": 0.13, "Y 4d": 0.89, "Se 4p": 0.026}}, "ground_state": {"method": "r²SCAN+rVV10", "program": "our DFT code", "energy_above_hull_meV_per_atom": 9, "magnetic_order": "none"}, "notes_on_the_results": {"notes": ["Part of Y 4d lies far down, among the s bands, which pull its lower mark down to −11.0 eV, and can pull its centre too, which comes out at −3.96 eV, so neither is given as a value.", "Within 1.5 eV of the Fermi level the density of states, per eV and atom and averaged over about 0.1 eV, is highest (0.63) at the upper end of that range. Unaveraged, it is under 0.002, as in a gap or a very light band, from about −2.65 to −1.40 eV."]}, "run_times": {"this_property": ["Our DFT code, r²SCAN+rVV10 single point with density of states, 2 runs (10 atoms, 9×9×9 k-mesh, 16×16×16 k-mesh for the density of states): 38 to 51 s each on 16 vCPUs (AMD EPYC).", "Of these, the runs added for the analysis of the shells (methods run: r²SCAN+rVV10) used 14 vCPU-minutes.", "Of these, the runs added for the analysis of the Fermi level (methods run: r²SCAN+rVV10) used 10 vCPU-minutes.", "A calculation may also rest on runs that weren't added for it."]}}